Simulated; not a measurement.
{"formula": "AgAuCl4", "space_group": "C2/c", "property": "point defect", "of": {"defect": "Cl vacancy", "site": ["Cl", "8f", 0.1404, 0.3197, 0.6502]}, "method": {"name": "r²SCAN+rVV10 supercell at one k-point, searched from several starting structures in PBEsol, corrected for its size, and set against HSE06's band edges", "program": "VASP 6.6.1, with our DFT code for the band edges and the permittivity, our DFT code for the search for higher spins, and pydefect 0.10.1 for the correction", "known_error": "Seven anion vacancies' levels were 0.6 eV from measured ones on average; formation energies were 0.5 eV off for Schottky and Frenkel pairs, nearly all in halides, and a like calculation of neutral oxygen vacancies was 0.8 eV off."}, "notes": ["The remaining notes are on the crystal's structure and ground state.", "r²SCAN+rVV10 puts Cu's and Ag's filled d levels too high, so such a compound's gap is typically 1 to 2 eV too narrow, and can close."], "caution": "Some of these results are doubtful; see the notes after them.", "structure": {"cell": {"a": 12.405, "b": 4.024, "c": 13.041, "beta": 117.84}, "sites": [["Ag", "4e", 0, 0.4836, 0.25], ["Au", "4a", 0, 0, 0], ["Cl", "8f", 0.1206, 0.016, 0.4087], ["Cl", "8f", 0.1404, 0.3197, 0.6502]], "relaxed_in": "r²SCAN+rVV10", "starting_structure": "a measured one from the Crystallography Open Database"}, "values": {"host_band_gap_eV": 1.77, "stable_charges": null, "transition_levels": [{"charges": "+1/0", "above_valence_band_eV": null, "below_conduction_band_eV": null}, {"charges": "0/-1", "above_valence_band_eV": null, "below_conduction_band_eV": null}], "formation_energy_with_fermi_level_at_valence_band_top_eV": {"+1": null, "0": 1.15, "-1": 2.68}, "formation_energy_with_fermi_level_in_mid_gap_eV": 1.15, "growth_for_these_energies": {"chemical_potentials_from_elements_at_0_K_eV": {"Cl": -0.7}, "in_equilibrium_with": ["elemental Au", "solid AgCl from the Materials Project"]}, "unpaired_electrons": {"+1": null, "0": 1, "-1": 0}}, "ground_state": {"method": "r²SCAN+rVV10", "program": "our DFT code", "energy_above_hull_meV_per_atom": 0, "magnetic_order": "none"}, "notes_on_the_results": {"notes": ["Charges from +1 to −1 were calculated, in a supercell of 60 atoms whose images lie 11.8 Å apart. There, at one mean-value k-point, away from Γ, VASP relaxed eight defect structures with PBEsol, and then, with r²SCAN+rVV10, the best at each charge that the defect held. A relaxation stops, often at its first step in the second functional, once it is predicted to gain under 4 meV more in the first or 8 meV in the second, and that gain is counted. One that runs out of steps may have up to 50 meV left. The size correction (after Kumagai and Oba) uses a static permittivity of 5.8 to 8.4 by axis. Of two sites it is on the one that is lowest at a charge of +1, by 0.06 eV in PBEsol. Its other charges were started only there, and on another site its levels may differ.", "Aligned by the mean electrostatic potential, HSE06's valence-band top lies 0.74 eV below r²SCAN+rVV10's, and its conduction-band bottom 0.36 eV above r²SCAN+rVV10's, whose gap is 0.67 eV with the supercell's settings. These values leave out spin–orbit coupling, which widens the ground state's gap by 0.03 eV. Unless it is said below, a deep level stays put while those edges move, so its depth changes by that edge's shift.", "At a charge of +1, its nearest Au (at first 2.31 Å away) moves about 0.25 Å outwards, and its nearest Ag (at first 2.73 Å away) moves about 0.15 Å outwards. At a charge of 0, with one unpaired electron and 74% of the atoms' spin on one Au and one Cl, its nearest Au (at first 2.31 Å away) moves about 0.05 Å outwards, and its nearest Ag (at first 2.73 Å away) moves about 0.25 Å outwards. At a charge of −1, its nearest Au (at first 2.31 Å away) moves about 0.35 Å inwards, and its nearest Ag (at first 2.73 Å away) moves about 0.3 Å outwards.", "By these energies the crystal can't form from Cl₂ at 1000 K and 1 bar (−1.20 eV for Cl), so the growth that needs the least of that gas is taken, whether or not it is the best.", "Where a closed shell's last filled and first empty orbitals lay close in energy and were at least partly localised, our DFT code relaxed it in r²SCAN+rVV10 both without spin and as a triplet. For the charge of +1, where they lay 0.16 eV apart, the triplet puts a hole into the valence band, and so isn't counted as a state of the defect; its total energy is 0.03 eV higher than the closed shell's. With the true, wider gap the defect might hold such a triplet, so the spin at +1 is unsure in r²SCAN+rVV10. For the charge of −1, where they lay 0.52 eV apart, the triplet puts an electron into the conduction band, and so isn't counted as a state of the defect; its total energy is 0.35 eV higher than the closed shell's. No state with opposed spins and no net moment was sought.", "The following capture's numbers are only for information, and aren't settled, since the energy of one of its two charges isn't. At a charge of +1 the defect can capture an electron from the conduction-band bottom, which frees 1.35 eV. The atoms then move, by 5.6 amu^½ Å in mass-weighted distance, and give 0.25 eV to phonons, so the emission peaks at 1.10 eV. Of that relaxation, 0.08 eV is the correction for the cell's size, mostly for the ions' polarisation beyond it. The motion and its forces are only those within the cell. By the forces that set off that motion, the phonons' mean energy is 17 meV. That makes the band 0.15 eV wide at half its height in the cold, and 0.27 eV at 300 K. The classical barrier to capture and the Huang–Rhys factor are too sensitive to the small forces that were left on the initial structure to be given. Any error in HSE06's gap passes into these energies. Stiff modes rule the phonons' mean energy, so a Huang–Rhys factor made from it would be a lower bound. In our tests in GaN, this method's emission peaks were 0.15 to 0.9 eV too low.", "This method gives each carrier all of its band edge's move from r²SCAN to HSE06, or none of it, though a carrier may really take a part. Carriers that several atoms near the defect share are given none, which may leave the calculated state too low at a charge of +1. So the energy at a charge of +1 turns on that, and isn't settled. That leaves the list of stable charges and the level (+1/0) unsettled.", "A separate search, for the crystal's doping limits, found this defect lower, with a formation energy at the valence-band top of 2.50 eV at a charge of −1, though perhaps on another site. So a stable charge or a level may be missing or wrong here.", "These numbers aren't settled, and are only for information. With the Fermi level at the valence-band top, the formation energy came out at 0.73 eV at a charge of +1. Counted from the valence-band top, the runs put the level (+1/0) at 0.42 eV.", "At some charges this defect may have a lower structure than the one that is described here, on this site or another. So the values that this is likeliest to change aren't given, and the others are for the structures that were found."]}, "run_times": {"this_property": ["Our DFT code, r²SCAN single point, 2 runs (12 atoms): 18 s (36 k-points) and 40 s (162 k-points) on 4 vCPUs (AMD EPYC).", "Our DFT code, r²SCAN single point with band energies (12 atoms, 108 k-points, bands at 146 k-points): 13 s on 16 vCPUs (AMD EPYC).", "Our DFT code, r²SCAN single point with band energies (12 atoms, 108 k-points, bands at 5 k-points): 27 s on 4 vCPUs (AMD EPYC).", "Our DFT code, HSE06 single point with band energies (12 atoms, 64 k-points, bands at 1 k-point): 3.6 min on 16 vCPUs (Intel Xeon).", "Our DFT code, r²SCAN single point with band energies (12 atoms, 100 k-points, bands at 4 k-points): 12 s on 4 vCPUs (Intel Xeon).", "Our DFT code, r²SCAN DFPT Γ-point phonons, permittivity and Born charges with their ground state (12 atoms, 162 k-points, further k-points of its own for the field's response): 90 s on 16 vCPUs (Intel Xeon).", "pydefect, finite-size charge corrections, 10 runs: 2 to 5 s each on 4 vCPUs, summing to 26 s.", "Our DFT code, r²SCAN+rVV10 relaxation of a supercell's atoms, to compare its spins, 4 runs (59 atoms, 1 k-point): from 96 s (2 steps) to 16 min (spin-polarised, 7 steps) on 4 vCPUs (Intel Xeon), summing to 28 min.", "Its runs, timed or not, include those on the perfect crystal, and any on an element, but not those behind its hull of competing phases."]}}